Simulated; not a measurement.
{"formula": "C16H12F3NO4", "space_group": "P-1", "property": "refractive index and optical absorption", "method": {"name": "r²SCAN+rVV10 by independent particles, moved to HSE06's gap, without excitons, local fields, phonons or spin–orbit coupling", "program": "dft", "known_error": "In our tests on three crystals of molecules or rare-gas atoms the refractive index was 6 to 9% too high, partly because their relaxed cells are denser than the measured ones."}, "notes": ["Local fields, which are strong in a molecule or a molecular ion, would lower the index most along its bonds, and can halve the birefringence, though they hardly changed a carbonate's.", "The onsets rest on HSE06's gap, which is too narrow in such crystals, and leave out excitons, which lower a real edge and so take back much of that error, or reverse it. In our two tests, that gap lay 0.3 and 0.4 eV above the measured edge of absorption.", "Coordinates of k are in the reciprocal axes of the conventional cell.", "The remaining notes are on the crystal's structure and ground state.", "In a crystal of molecules, the gap in r²SCAN+rVV10 was typically 35 to 45% narrower than by G₀W₀ in our tests."], "values": {"refractive_index_at_long_wavelengths": 1.85, "electronic_permittivity": 3.51, "refractive_index_at_589_nm": 1.99, "refractive_index_at_589_nm_by_polarisation": {"at 26° from a": 1.55, "at 41° from b": 1.86, "at 31° from c": 2.56}, "birefringence_at_long_wavelengths": 0.68, "birefringence_at_589_nm": 1.001, "abbe_number": 5.5, "onset_of_direct_absorption_at_1_per_μm_eV": 2.85, "onset_above_band_gap_eV": 0.15, "onset_of_direct_absorption_at_10_per_μm_eV": 2.89, "direct_absorption_at_589_nm_per_μm": 0, "efficiency_of_an_ideal_solar_cell_0.5_μm_thick_by_direct_absorption_percent": 6.0}, "structure": {"cell": {"a": 6.994, "b": 8.404, "c": 12.387, "alpha": 78.86, "beta": 76.9, "gamma": 72.76}, "sites": [["C", "2i", 0.0043, 0.0178, 0.2684], ["C", "2i", 0.0514, 0.111, 0.1596], ["C", "2i", 0.0526, 0.7682, 0.4037], ["C", "2i", 0.0902, 0.3005, 0.9285], ["C", "2i", 0.1097, 0.8506, 0.2998], ["C", "2i", 0.125, 0.3808, 0.8207], ["C", "2i", 0.157, 0.9041, 0.6521], ["C", "2i", 0.1712, 0.0439, 0.0691], ["C", "2i", 0.2069, 0.1363, 0.958], ["C", "2i", 0.211, 0.9932, 0.5501], ["C", "2i", 0.2766, 0.3008, 0.7389], ["C", "2i", 0.2936, 0.3904, 0.6233], ["C", "2i", 0.3583, 0.057, 0.8753], ["C", "2i", 0.3671, 0.3652, 0.2845], ["C", "2i", 0.3937, 0.138, 0.767], ["C", "2i", 0.4275, 0.4191, 0.1565], ["H", "2i", 0.0238, 0.7557, 0.8476], ["H", "2i", 0.0321, 0.6366, 0.0106], ["H", "2i", 0.0328, 0.5057, 0.7962], ["H", "2i", 0.1309, 0.6415, 0.4335], ["H", "2i", 0.1539, 0.214, 0.4451], ["H", "2i", 0.2385, 0.7835, 0.2446], ["H", "2i", 0.2388, 0.7734, 0.6699], ["H", "2i", 0.2469, 0.9101, 0.0764], ["H", "2i", 0.3349, 0.9397, 0.4865], ["H", "2i", 0.4282, 0.3708, 0.4713], ["H", "2i", 0.4477, 0.9297, 0.8966], ["H", "2i", 0.5094, 0.0725, 0.7046], ["O", "2i", 0.1747, 0.525, 0.598], ["O", "2i", 0.2851, 0.2474, 0.3115], ["O", "2i", 0.4178, 0.4449, 0.3439], ["O", "2i", 0.4413, 0.3096, 0.5496], ["N", "2i", 0.1065, 0.1534, 0.5243], ["F", "2i", 0.3254, 0.3713, 0.0947], ["F", "2i", 0.3722, 0.653, 0.8771], ["F", "2i", 0.3997, 0.5861, 0.1294]], "relaxed_in": "r²SCAN+rVV10", "starting_structure": "a measured one from the Crystallography Open Database"}, "ground_state": {"method": "r²SCAN+rVV10", "program": "dft", "energy_above_hull_meV_per_atom": 245, "magnetic_order": "none"}, "notes_on_the_results": {"notes": ["Every transition is moved up by 0.61 eV, which makes the least direct gap 2.85 eV, as in HSE06. The band gap in HSE06 is 2.70 eV, and without phonons nothing is absorbed between the two.", "The transition across r²SCAN+rVV10's least direct gap, at a point near k = (0.28, 0.51, 0.23), is weak: its Kane energy 2|p|²/m is 0.45 eV, as a mean over polarisations. The first transition at that point whose mean Kane energy is 1 eV or more lies 0.39 eV higher. But absorption is strong just above that gap, so the transition across the least direct gap doesn't describe the edge.", "Some polarisation reaches 1 per μm at 2.85 eV, and at 3.86 eV all of them do, a spread of 1.01 eV. The first polarisation lies at 33° from c and the last at 24° from a, 68° apart.", "Up to 10 eV, the mean ε₂, smoothed by 0.1 eV, has 5 peaks, of which the lowest in energy and the most prominent are 7.3 at 3.3 eV, 3.3 at 6.2 eV, 2.0 at 7.1 eV and 1.0 at 8.2 eV.", "The mean indices, the absorption, its onsets and the efficiency are from n and k averaged over the three principal polarisations, whose permittivities are the eigenvalues of the complex tensor. The electronic permittivity is the mean of those eigenvalues in the static limit, and so needn't be the mean index squared.", "Sunlight (AM1.5G) offers 4.0 mA/cm² above the band gap of 2.70 eV, of which a film 500 nm thick on a mirror, with no reflection at its front, absorbs 2.7 by direct transitions. With only the radiative loss of a perfect absorber with that gap, a film's efficiency would be 6.0%."]}, "run_times": {"this_property": ["HSE06 single point with band energies (72 atoms, 18 k-points, bands at 8 k-points): 43 s on 32 vCPUs (AMD EPYC).", "r²SCAN+rVV10 single point with independent-particle optics (72 atoms, 24 k-points, 293 bands, k·p interpolation between the k-points): 49 s on 16 vCPUs (AMD EPYC).", "r²SCAN+rVV10 single point with independent-particle optics (72 atoms, 24 k-points, 1 k-point for the optics, 92 empty bands): 68 s on 16 vCPUs (Intel Xeon).", "Together these used 54 vCPU-minutes."]}}